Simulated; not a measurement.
{"formula": "YS2", "space_group": "C2/m", "property": "effective masses", "method": {"name": "r²SCAN without spin–orbit coupling or phonons, as the bare bands' conductivity masses, averaged over each edge's carriers at 300 K", "program": "The DFT code and BoltzTraP2 26.3.1", "known_error": "In our tests against HSE06 with spin–orbit coupling, r²SCAN's mean masses were 8% off for the electrons of 12 semiconductors and 13% off for the holes of nine, which were mostly too light."}, "notes": ["A carrier's mass is the harmonic mean over directions.", "The distance to the next band is the least at one k-point, among the states within 0.1 eV of the edge.", "Coordinates of k are in the reciprocal axes of the conventional cell.", "The remaining notes are on the crystal's structure and ground state.", "The gap in r²SCAN is typically 20 to 30% too narrow, by our tests."], "values": {"electron_mass_mₑ": 0.47, "electron_masses_by_direction_mₑ": {"at 7° from [10−1]": 0.23, "along b": 0.84, "at 18° from [101]": 1.2}, "electron_density_of_states_mass_mₑ": 0.59, "effective_density_of_conduction_states_at_300_K_per_cm3": 1.1e+19, "conduction_bottom_at": "zone-boundary point k = (0, 0, 0.5)", "distance_to_the_next_conduction_band_eV": 1.07, "hole_mass_mₑ": 1.3, "hole_masses_by_direction_mₑ": {"at 12° from a": 0.74, "along b": 1.6, "at 12° from the normal to the ab plane": 2.5}, "hole_density_of_states_mass_mₑ": 3.1, "effective_density_of_valence_states_at_300_K_per_cm3": 1.4e+20, "valence_top_at": "near k = (0.89, 0.06, 0.24)", "distance_to_the_next_valence_band_eV": 0.0}, "structure": {"cell": {"a": 8.836, "b": 4.281, "c": 7.324, "beta": 95.53}, "sites": [["Y", "4i", 0.1779, 0, 0.2216], ["S", "4i", 0.1365, 0, 0.8466], ["S", "4i", 0.3925, 0, 0.5449]], "relaxed_in": "r²SCAN", "starting_structure": "a calculated one from the Open Quantum Materials Database"}, "ground_state": {"method": "r²SCAN", "program": "dft", "energy_above_hull_meV_per_atom": 3, "magnetic_order": "none"}, "run_times": {"this_property": ["r²SCAN single point with band energies, 3 runs (6 atoms, 72 k-points): from 6 s (bands at 1 k-point) to 14 s (bands at 257 k-points) on 4 vCPUs (AMD EPYC), summing to 30 s.", "r²SCAN single point with band energies, 3 runs (6 atoms, 72 k-points): from 7 s (bands at 275 k-points) to 9 s (bands at 320 k-points) on 16 vCPUs (AMD EPYC), summing to 23 s.", "BoltzTraP2, band interpolation and Boltzmann transport (6 atoms, 4 bands, 609 irreducible k-points): 9 s on 4 vCPUs (AMD EPYC).", "Together these used 8.7 vCPU-minutes."]}}